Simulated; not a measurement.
{"formula": "MgNi2O4", "space_group": "I4_1/a", "property": "dielectric response", "method": {"name": "PBEsol+U (U = 6.2 eV on Ni) perturbation theory, at 0 K, in its magnetic order", "program": "dft", "known_error": "In our tests of PBEsol on magnetic insulators, nearly all with a U, the electronic permittivity was typically 17% above the measured one (17 crystals, whose mean errors ran from 5 to 40%), and the static one typically 15% off, mostly too high, and at worst by about 43% (19, many measured at room temperature)."}, "notes": ["The indices and the reflectance, at normal incidence, hold well below the gap and above the vibrations, and the polarisability is by Clausius and Mossotti's relation. A single permittivity is a mean over directions, and the single index and the reflectance follow from the mean electronic permittivity. The principal indices are listed lowest first, and the birefringence is their spread.", "Tensors have x along a and y in the plane of a and b, and a Born tensor is that of the atom at its site's listed position, with a row for each direction of the field.", "The listed frequencies are harmonic, at Γ and transverse, with each degenerate set given once. Stability away from Γ wasn't calculated.", "The remaining notes are on the crystal's structure and ground state.", "In our tests on oxides, the gap in r²SCAN with a U missed measured ones by 0.5 eV on average, and was about as often too wide as too narrow.", "r²SCAN+U can choose the wrong magnetic order, or give one to a crystal that really has none."], "caution": "Some of these results are doubtful; see the notes after them.", "structure": {"origin_choice": 2, "cell": {"a": 5.872, "c": 8.059}, "sites": [["Mg", "4a", 0, 0.25, 0.125], ["Ni", "8d", 0, 0, 0.5], ["O", "16f", 0.0266, 0.0213, 0.7339]], "relaxed_in": "r²SCAN+U (U = 2.4 eV on Ni)", "starting_structure": "a calculated one from the Materials Project"}, "values": {"static_permittivity": 14.1, "electronic_permittivity": 10.5, "ionic_permittivity": 3.59, "refractive_index": 3.23, "principal_refractive_indices": [3.121, 3.289, 3.289], "birefringence": 0.168, "reflectance_below_the_gap": 0.278, "electronic_polarisability_Å3_per_formula_unit": 12.7, "static_permittivity_tensor": [[14.6, 0, 0], [0, 14.6, 0], [0, 0, 12.9]], "electronic_permittivity_tensor": [[10.8, 0, 0], [0, 10.8, 0], [0, 0, 9.74]], "born_charges_e": [{"site": "Mg", "mean": 2.29, "tensor": [[2.25, 0.42, 0], [-0.42, 2.25, 0], [0, 0, 2.37]]}, {"site": "Ni", "mean": 2.04, "tensor": [[1.65, 0.03, 0.9], [0.16, 2.62, 0.69], [0.16, 1.26, 1.86]]}, {"site": "O", "mean": -1.59, "tensor": [[-1.65, -0.41, 0.02], [-0.26, -1.62, -0.17], [-0.18, -0.25, -1.52]]}], "infrared_active_frequencies_cm-1": [198, 218, 239, 268, 349, 369, 419, 445, 552, 570, 640, 651], "permittivity_that_each_adds": [0.08, 0.15, 0.3, 0.15, 0.91, 0.2, 0.26, 0.0, 0.62, 0.44, 0.36, 0.11], "other_optical_frequencies_cm-1": [188, 238, 266, 269, 283, 329, 350, 373, 403, 451, 458, 481, 553, 556, 575, 634, 641], "highest_polar_longitudinal_frequency_cm-1": 670}, "ground_state": {"method": "r²SCAN+U", "program": "dft", "energy_above_hull_meV_per_atom": 33, "magnetic_order": "ferromagnetic"}, "notes_on_the_results": {"notes": ["Perturbation theory here doesn't take r²SCAN+U with spin, so the crystal was relaxed again in PBEsol+U, with a U of 6.2 eV on Ni. These results are for that crystal, and the structure that is given is the one from which it began. The new cell is 0.7% larger, and its gap on the k-mesh is 0.15 eV.", "Of the 3.59 that the ions add to the mean permittivity, 0.91 comes from the vibration at 349 cm⁻¹ (kinetic energy 42% Ni, 35% O and 23% Mg), 0.62 from that at 552 cm⁻¹ (71% O and 29% Ni) and 0.44 from that at 570 cm⁻¹ (71% O and 29% Ni). The lowest vibration that adds 0.1 or more is at 218 cm⁻¹ (49% Ni, 30% Mg and 21% O), and adds 0.15. The polar vibrations' mean frequency, weighted by what each adds and taken over inverse squares, is 371 cm⁻¹. That leaves out those under 218 cm⁻¹, which together add only 0.08.", "The lowest optical vibration's kinetic energy is 80% Ni and 20% O, and the highest one's 78% O and 16% Ni.", "With so narrow a gap the electronic permittivity can be far off.", "The structure's symmetry forbids piezoelectricity.", "A separate calculation in HSE06, on the structure that is given, gave a mean electronic permittivity of 5.42. HSE06 was usually the nearer to measurement in our tests on magnets, so this record's electronic permittivity and indices may be too high by more than its known error says. But with so narrow a gap HSE06's can be far off too.", "The remaining notes are on the crystal's structure and ground state.", "Another structure of this formula, one from our own calculations in space group Imma, lies 30 meV per atom below the crystal."]}, "run_times": {"this_property": ["PBEsol+U single point, 5 runs (14 atoms, spin-polarised): from 5 s (4×4×4 k-mesh) to 39 s (7×7×7 k-mesh) on 4 vCPUs, summing to 78 s.", "PBEsol+U single point (14 atoms, 8×8×8 k-mesh, spin-polarised): 9 s on 16 vCPUs (AMD EPYC).", "PBEsol+U search for the lowest filling of the orbitals, 2 runs (14 atoms, 16 k-points, spin-polarised, light settings): 2 to 5 s each on 4 vCPUs.", "PBEsol+U relaxation (14 atoms, 5×5×5 k-mesh, spin-polarised, 6 steps): 15 s on 16 vCPUs (AMD EPYC).", "PBEsol+U single point with band energies, 2 runs (14 atoms, 7×7×7 k-mesh, spin-polarised): 13 s (bands at 28 k-points) and 23 s (bands at 131 k-points) on 16 vCPUs.", "PBEsol+U single point with band energies (14 atoms, 7×7×7 k-mesh, bands at 15 k-points, spin-polarised): 49 s on 4 vCPUs (Intel Xeon).", "PBEsol+U DFPT Γ-point phonons, permittivity and Born charges with their ground state (14 atoms, 7×7×7 k-mesh, 10×10×10 k-mesh for the field's response in a reduced basis, spin-polarised): 12 min on 16 vCPUs (AMD EPYC).", "Together these used 3.7 vCPU-hours."]}}